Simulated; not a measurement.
{"formula": "CaMn(BO3)2", "space_group": "R-3", "property": "surface energy and band edges", "of": {"face": "(1 0 -1 4)", "termination": "O, with O at 0.40 Å and B at 0.83 Å beneath it as cut"}, "method": {"name": "r²SCAN+U (U = 1.7 eV on Mn) on a slab, with HSE06 for the band edges that are marked so", "program": "dft", "known_error": "Magnets with a gap are untested, and on ten faces of other crystals ionisation energies were on average 0.8 eV too low in r²SCAN and 0.4 eV off in HSE06, and up to 1.7 and 1.1 too low. No slab in those tests had a U."}, "notes": ["The slab was started in the crystal's magnetic order, and no other was tried at the face.", "The band edges are the crystal's own, and leave out the face's states in the gap.", "The moments are sizes, for each element's outermost atoms, however deep those lie. Each is within a sphere whose radius is about 0.4 of its atom's shortest bond, so a change in that bond at the face changes the value by that alone.", "The cut breaks 5.6 Ca–O (2.37 Å) and 5.6 Mn–O (1.90 Å) bonds per nm², for the two new faces together.", "With a U, the d or f electrons at a face may have several states, and no other was sought.", "The slab is bare and stoichiometric. A learned potential (PET-OMat) chose its cut and starting positions, from which r²SCAN+U relaxed it, with its middle held. A reconstruction may have been missed.", "The remaining notes are on the crystal's structure and ground state.", "In our tests on oxides, the gap in r²SCAN with a U missed measured ones by 0.5 eV on average, and was about as often too wide as too narrow.", "r²SCAN+U can choose the wrong magnetic order, or give one to a crystal that really has none."], "structure": {"cell": {"a": 4.718, "c": 15.636}, "sites": [["Ca", "3a", 0, 0, 0], ["Mn", "3b", 0, 0, 0.5], ["B", "6c", 0, 0, 0.2333], ["O", "18f", 0.0226, 0.4005, 0.9044]], "relaxed_in": "r²SCAN+U (U = 1.7 eV on Mn)", "starting_structure": "a calculated one from the Open Quantum Materials Database", "slab": {"atoms": 120, "thickness_A": 16.9, "surface_cell": {"a": 4.72, "b": 15.08, "gamma": 90.0}}}, "values": {"surface_energy_J_per_m2": 0.96, "ionisation_energy_eV": 7.45, "electron_affinity_eV": 4.85, "ionisation_energy_hse06_eV": 8.33, "electron_affinity_hse06_eV": 4.54, "gap_at_face_eV": 1.06, "filled_surface_states_above_valence_top_eV": 0.65, "empty_surface_states_below_conduction_bottom_eV": 0.9, "tensile_surface_stress_averaged_over_directions_N_per_m": 1.2, "outer_atoms_move_out_from_slab_middle_A": {"O": -0.25}, "moment_within_spheres_of_topmost_atoms_μB": {"Mn": 2.65}, "their_moment_within_spheres_in_the_crystal_μB": {"Mn": 2.66}}, "ground_state": {"method": "r²SCAN+U", "program": "dft", "energy_above_hull_meV_per_atom": 11, "magnetic_order": "antiferromagnetic"}, "run_times": {"this_property": ["The learned potential PET-OMat, first guess at the structure, which DFT may not use (20 atoms): 16 s on 4 vCPUs (AMD EPYC).", "The learned potential PET-OMat, screening and relaxations of candidate slabs, 4 runs: from 2.0 min (at most 96 atoms, 1 face) to 18 min (at most 200 atoms, 8 faces) on 16 vCPUs, summing to 26 min.", "r²SCAN+U relaxation in a fixed cell, 6 runs (8 k-points, spin-polarised, cell with vacuum): from 64 s (60 atoms, 7 steps) to 2.9 min (120 atoms, 7 steps) on 16 vCPUs, summing to 11 min.", "r²SCAN+U single point, 10 runs (spin-polarised): from 17 s (20 atoms, 90 k-points) to 1.8 min (120 atoms, 10 k-points, cell with vacuum) on 16 vCPUs (AMD EPYC), summing to 7.7 min.", "r²SCAN+U single point, 2 runs (20 atoms, 70 k-points, spin-polarised): 21 to 22 s each on 4 vCPUs (AMD EPYC).", "r²SCAN+U single point with band energies, 3 runs (10 k-points, bands at 22 k-points, spin-polarised, cell with vacuum): from 1.7 min (100 atoms) to 4.0 min (120 atoms) on 16 vCPUs (AMD EPYC), summing to 8.5 min.", "r²SCAN+U single point with band energies (20 atoms, 49 k-points, bands at 1 k-point, spin-polarised): 8 s on 4 vCPUs (AMD EPYC).", "HSE06 single point with band energies (20 atoms, 49 k-points, bands at 3 k-points, spin-polarised): 39 s on 16 vCPUs (AMD EPYC).", "HSE06 single point, 3 runs (spin-polarised, cell with vacuum): from 3.0 min (80 atoms, 3 k-points) to 3.6 min (60 atoms, 6 k-points) on 16 vCPUs (AMD EPYC), summing to 10 min.", "Together these used 17 vCPU-hours.", "These runs were for 3 cuts of its faces together."]}}